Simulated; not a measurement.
{"formula": "MgFe2NbO6", "space_group": "P1", "property": "band gap", "method": {"name": "HSE06, without phonons or spin–orbit coupling", "program": "dft", "known_error": "In our tests on 44 magnetic insulators of 3d metals, HSE06 missed the measured gap, mostly an edge of absorption, by 0.7 eV on average, and was usually too wide."}, "notes": ["The least direct gap is taken within one spin.", "Coordinates of k are in the reciprocal axes of the conventional cell.", "The remaining notes are on the crystal's structure and ground state.", "r²SCAN+U can choose the wrong magnetic order, or give one to a crystal that really has none."], "caution": "The crystal's structure or ground state is in some doubt; see the notes after the results.", "values": {"band_gap_eV": 1.98, "gap_type": "between opposite spins", "valence_top_at": "zone-boundary point k = (0, 0, 0.5)", "conduction_bottom_at": "zone-boundary point k = (0.5, 0, 0)", "least_direct_gap_eV": 2.86, "least_direct_gap_at": "zone-boundary point k = (0.5, 0, 0)", "sizes_of_the_largest_moments_within_atomic_spheres_μB": {"Fe": 3.93, "O": 0.11}}, "structure": {"cell": {"a": 5.148, "b": 5.159, "c": 5.521, "alpha": 91.02, "beta": 116.83, "gamma": 119.56}, "sites": [["Mg", "1a", 0, 0, 0], ["Fe", "1a", 0.4166, 0.7044, 0.1252], ["Fe", "1a", 0.4265, 0.2108, 0.6398], ["Nb", "1a", 0.0009, 0.4987, 0.5047], ["O", "1a", 0.1952, 0.7824, 0.3181], ["O", "1a", 0.2076, 0.9059, 0.8007], ["O", "1a", 0.5027, 0.5937, 0.8123], ["O", "1a", 0.5336, 0.3939, 0.3219], ["O", "1a", 0.8919, 0.2952, 0.7992], ["O", "1a", 0.9308, 0.1309, 0.3229]], "relaxed_in": "r²SCAN+U (U = 2.5 eV on Fe)", "starting_structure": "a calculated one from the Alexandria database"}, "ground_state": {"method": "r²SCAN+U", "program": "dft", "energy_above_hull_meV_per_atom": 24, "band_gap_eV": 1.45, "magnetic_order": "ferrimagnetic"}, "notes_on_the_results": {"notes": ["The valence top is in the majority spin, and the conduction bottom in the other.", "The remaining notes are on the crystal's structure and ground state.", "The lowest calculated mixture of competing phases rests on the fitted energy of Fe, with which that metal's compounds are usually off by 0.1 eV for each of its atoms, and seldom by over 0.3. Alloys and other metal-rich compounds of Fe are left out in r²SCAN+U, and one of them might lower the mixture."]}, "run_times": {"this_property": ["HSE06 single point with band energies (10 atoms, 4×4×4 k-mesh, bands at 3 k-points, spin-polarised): 38 s on 16 vCPUs (AMD EPYC)."]}}